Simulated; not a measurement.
{"formula": "Y4SbPTe2", "space_group": "P2/m", "property": "relaxed structure and formation energy", "method": {"name": "r²SCAN+rVV10", "program": "dft"}, "notes": ["A learned potential took the relaxation's first steps, and DFT finished it. No distortion of lower symmetry was looked for, except any that an order of spins or orbitals brings, so the crystal may be unstable against one.", "The values with spin–orbit coupling rest on a further run, with no atom moved. All the others leave it out.", "The hull is built from a list of measured and predicted phases of these elements, in the same method. Most of those were relaxed by a learned potential and then loosely by DFT, which in a few left the potential's cell as it was.", "In our tests the cohesive energies of 22 transition metals missed by 0.4 eV per atom on average, and a compound carries its elements' errors in proportion.", "The states at the Fermi level are averaged over about 0.1 eV.", "A label such as Y1 counts that element's sites, in the structure's order.", "Our list of phases has no other structure of this formula, so none was compared."], "values": {"formation_energy_eV_per_atom": -1.653, "energy_above_hull_meV_per_atom": 29, "cohesive_energy_eV_per_atom": 5.24, "band_gap_eV": 0.0, "states_at_fermi_level_per_eV_per_atom": 0.4, "unenhanced_sommerfeld_coefficient_mJ_per_K2_per_mol_of_atoms": 0.94, "density_g_per_cm3": 5.75, "volume_Å3_per_atom": 27.56, "magnetic_order": "none", "formation_energy_with_spin_orbit_eV_per_atom": -1.649, "band_gap_with_spin_orbit_eV": 0.0, "states_at_fermi_level_with_spin_orbit_per_eV_per_atom": 0.4, "dimensions_of_bonding": 3, "is_polar": false, "nearest_neighbours_Å": {"Y–P": 2.82, "Y–Sb": 2.99, "Y–Te": 3.07}, "neighbours": {"Y1": "2 P at 2.84 Å, 1 Sb at 2.99 Å and 3 Te (1 at 3.07 and 2 at 3.21 Å)", "Y2": "1 P at 2.82 Å, 2 Sb at 2.99 Å and 3 Te (2 at 3.07 and 1 at 3.22 Å) [YPTe₃, with angles of 85, 87, 93 and 178°]", "Sb": "6 Y at 2.99 Å [octahedron, angles 83 to 97°]", "P": "6 Y (2 at 2.82 and 4 at 2.84 Å)", "Te1": "6 Y (4 at 3.21 and 2 at 3.22 Å)", "Te2": "6 Y at 3.07 Å"}, "shortest_distances_of_other_pairs_Å": {"Y–Y": 3.8}, "lowest_mixture_of_other_formulas": [{"formula": "Y2PTe", "space_group": "P6_3/mmc", "share_of_atoms": 0.5, "formation_energy_eV_per_atom": -1.838, "structure_is_by_analogy": true}, {"formula": "Y2SbTe", "space_group": "R-3m", "share_of_atoms": 0.5, "formation_energy_eV_per_atom": -1.527, "structure_is_by_analogy": true}], "energy_above_that_mixture_meV_per_atom": 29}, "structure": {"cell": {"a": 7.38, "b": 4.233, "c": 7.464, "beta": 108.95}, "sites": [["Y", "2m", 0.2768, 0, 0.7824], ["Y", "2n", 0.26, 0.5, 0.2271], ["Sb", "1a", 0, 0, 0], ["P", "1e", 0.5, 0.5, 0], ["Te", "1f", 0, 0.5, 0.5], ["Te", "1g", 0.5, 0, 0.5]], "relaxed_in": "r²SCAN+rVV10", "before_relaxation": {"source": "a calculated one from the Alexandria database", "space_group": "P2/m", "cell": {"a": 7.425, "b": 4.249, "c": 7.515, "beta": 108.99}, "sites": [["Y", "2m", 0.2778, 0, 0.7836], ["Y", "2n", 0.2616, 0.5, 0.2261], ["Sb", "1a", 0, 0, 0], ["P", "1e", 0.5, 0.5, 0], ["Te", "1f", 0, 0.5, 0.5], ["Te", "1g", 0.5, 0, 0.5]]}}, "notes_on_the_results": {"notes": ["Through its 2 P and 3 Te, Y1 shares edges with 8 Y, and corners with 9 Y (Y–P/Te–Y 88 to 180°). Through its 1 P and 3 Te, Y2 shares edges with 5 Y, and corners with 10 Y (Y–P/Te–Y 87 to 180°). That count leaves out Sb.", "The formation energy is relative to hcp Y (ferromagnetic in r²SCAN+rVV10, unlike the real metal; the moments lower that metal by about 40 meV per Y atom), rhombohedral Sb, black P (measured enthalpies usually start from red P or else from white P, which lies higher) and trigonal Te.", "No lower state came from starting with parallel spins."], "on_the_method": {"known_error": "On compounds with a large volume per atom in our tests, it missed measured formation enthalpies by 0.06 eV per atom and volumes by 1.7% on average. Its competing phases and elements may have used any of our builds. Put on one zero, their energies agreed within 0.13 meV per atom in nine of ten, but about one magnetic run in fifty ended in another state."}}, "run_times": {"relaxation_and_ground_state": ["The learned potential PET-MAD, first guess at the structure, which DFT may not use (8 atoms): 13 s on 4 vCPUs (AMD EPYC).", "r²SCAN+rVV10 single point, 2 runs (8 atoms): 11 s (144 k-points, light settings) and 19 s (48 k-points, spin-polarised) on 4 vCPUs (AMD EPYC).", "r²SCAN+rVV10 single point, 3 runs (8 atoms): from 7 s (144 k-points, spin-polarised, light settings) to 11 s (384 k-points) on 16 vCPUs (AMD EPYC), summing to 26 s.", "r²SCAN+rVV10 relaxation (8 atoms, 168 k-points, 5 steps): 11 s on 16 vCPUs (AMD EPYC).", "r²SCAN+rVV10 single point with band energies (8 atoms, 224 k-points, bands at 311 k-points): 13 s on 16 vCPUs (AMD EPYC).", "r²SCAN+rVV10 single point with density of states (8 atoms, 80 k-points, 640-point k-mesh for the density of states): 12 s on 16 vCPUs (Intel Xeon).", "r²SCAN+rVV10+SOC single point with density of states (8 atoms, 80 k-points, 640-point k-mesh for the density of states): 30 s on 16 vCPUs (AMD EPYC).", "Together these used 27 vCPU-minutes."]}}